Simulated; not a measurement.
{"formula": "Mn3In2Sb3O14", "space_group": "C2/m", "property": "surface energy and band edges", "of": {"face": "(1 1 0)", "terminations": ["half a plane of O, with O at 0.26 Å beneath it as cut", "half a plane of O, with 2 O at 1.37 Å beneath it as cut"]}, "method": {"name": "r²SCAN+U (U = 1.7 eV on Mn) on a slab", "program": "dft", "known_error": "Magnets with a gap are untested, and on ten faces of other crystals ionisation energies were on average 0.8 eV too low in r²SCAN and 0.4 eV off in HSE06, and up to 1.7 and 1.1 too low. No slab in those tests had a U."}, "notes": ["The slab was started in the crystal's magnetic order, and no other was tried at the face.", "The band edges are the crystal's own, and leave out the face's states in the gap, which either side may hold.", "The moments are sizes, for each element's outermost atoms, however deep those lie. Each is within a sphere whose radius is about 0.4 of its atom's shortest bond, so a change in that bond at the face changes the value by that alone.", "The cut leaves half of one plane on each side, and a face that ends in a whole plane can have very different values.", "The cut breaks 10.1 Mn–O (1.93 to 2.51 Å), 5.6 In–O (2.16 to 2.57 Å) and 4.5 Sb–O (1.95 to 1.98 Å) bonds per nm², besides 2.2 Mn–O (2.64 Å) contacts, for the two new faces together.", "The slab's two sides differ, so its energy and stress are their means, and any pair of numbers is in the order of the terminations.", "The slab is bare and stoichiometric. A learned potential (PET-OMat) chose its cut and starting positions, from which r²SCAN+U relaxed it, with its middle held. A reconstruction may have been missed.", "The values leave out spin–orbit coupling.", "The remaining notes are on the crystal's structure and ground state.", "In our tests on oxides of divalent Mn or Ni, the gap in r²SCAN with a U was mostly too narrow, by up to 1.8 eV.", "r²SCAN+U can choose the wrong magnetic order, or give one to a crystal that really has none."], "caution": "Some of these results are doubtful; see the notes after them.", "structure": {"cell": {"a": 12.165, "b": 7.097, "c": 7.252, "beta": 124.18}, "sites": [["Mn", "2a", 0, 0, 0], ["Mn", "2b", 0, 0.5, 0], ["Mn", "2c", 0, 0, 0.5], ["In", "4f", 0.25, 0.25, 0.5], ["Sb", "2d", 0, 0.5, 0.5], ["Sb", "4e", 0.25, 0.25, 0], ["O", "4i", 0.1271, 0, 0.3815], ["O", "4i", 0.1701, 0, 0.9372], ["O", "4i", 0.4034, 0, 0.6392], ["O", "8j", 0.119, 0.289, 0.6782], ["O", "8j", 0.1285, 0.3009, 0.0901]], "relaxed_in": "r²SCAN+U (U = 1.7 eV on Mn)", "starting_structure": "a calculated one from the Materials Project", "slab": {"atoms": 132, "thickness_A": 17.4, "surface_cell": {"a": 7.25, "b": 12.32, "gamma": 88.1}}}, "values": {"mean_surface_energy_J_per_m2": 1.31, "ionisation_energy_eV": [5.88, 6.18], "electron_affinity_eV": [4.85, 5.15], "empty_surface_states_below_conduction_bottom_eV": 0.46, "mean_tensile_surface_stress_averaged_over_directions_N_per_m": 3.1, "outer_atoms_move_out_from_slab_middle_A": [{"O": {"least": -0.37, "greatest": 0.2}}, {"O": {"least": -0.62, "greatest": -0.1}}], "moment_within_spheres_of_topmost_atoms_μB": [{"Mn": 4.11}, {"Mn": 3.29}], "their_moment_within_spheres_in_the_crystal_μB": [{"Mn": 4.34}, {"Mn": 3.35}]}, "ground_state": {"method": "r²SCAN+U", "program": "dft", "energy_above_hull_meV_per_atom": 40, "magnetic_order": "ferrimagnetic", "kind_of_order_is_decided_in_this_method": false}, "notes_on_the_results": {"notes": ["Relaxing forms new O–O bonds of 1.43 Å.", "It moves O atoms by up to 1.6 Å, so the values are of a face that has rearranged, and may no longer end as it was cut.", "A calculation of the band edges in HSE06 failed.", "In the slab's middle, the orbitals that have a U started from the crystal's own filling. Near its faces they went on from a thinner slab's, which had started from that too. The free atoms were slightly shaken. Some or all of the outer Mn ions ended in another filling than the crystal's. The outer ions' other fillings weren't searched, and one may lie lower.", "Another cut of this face, which the learned potential puts about as low or lower, wasn't calculated to the end or failed a check.", "The remaining notes are on the crystal's structure and ground state.", "The magnetic order is undecided, since the lowest states are too close to rank with confidence."]}, "run_times": {"this_property": ["The learned potential PET-OMat, first guess at the structure, which DFT may not use (22 atoms): 11 s on 4 vCPUs (AMD EPYC).", "The learned potential PET-OMat, screening and relaxations of candidate slabs, 3 runs (at most 96 atoms): from 4.5 min to 11 min (both of those: 1 face) on 16 vCPUs, summing to 26 min.", "r²SCAN+U single point, 30 runs (spin-polarised): from 12 s (44 atoms, 30 k-points) to 30 min (66 atoms, 64 k-points, cell with vacuum) on 16 vCPUs, summing to 2.9 h.", "r²SCAN+U single point, 3 runs (22 atoms, 45 k-points, spin-polarised): 32 to 63 s each on 4 vCPUs (Intel Xeon), summing to 2.2 min.", "r²SCAN+U single point, 4 runs (132 atoms, 40 k-points, spin-polarised, cell with vacuum): 13 to 33 min each on 32 vCPUs (Intel Xeon), summing to 85 min.", "r²SCAN+U relaxation in a fixed cell, 15 runs (spin-polarised): from 53 s (44 atoms, 30 k-points, 6 steps) to 15 min (88 atoms, 18 k-points, cell with vacuum, 5 steps) on 16 vCPUs, summing to 90 min.", "r²SCAN+U relaxation in a fixed cell, 4 runs (spin-polarised): from 11 min (44 atoms, 480 k-points, 9 steps) to 18 min (132 atoms, 18 k-points, cell with vacuum, 15 steps) on 32 vCPUs, summing to 53 min.", "HSE06 single point (22 atoms, 3×3×3 k-mesh, spin-polarised): 19 s on 16 vCPUs (AMD EPYC).", "r²SCAN+U single point with band energies (22 atoms, 3×3×3 k-mesh, bands at 1 k-point, spin-polarised): 23 s on 4 vCPUs (Intel Xeon).", "r²SCAN+U single point with band energies (132 atoms, 12 k-points, bands at 17 k-points, spin-polarised, cell with vacuum): 19 min on 16 vCPUs (Intel Xeon).", "HSE06 single point, unfinished, 3 runs (88 atoms, 6 k-points, spin-polarised, cell with vacuum): 5.0 to 10 h each on 32 vCPUs (Intel Xeon), summing to 20 h.", "HSE06 single point (44 atoms, 9 k-points, spin-polarised, cell with vacuum): 88 min on 16 vCPUs (Intel Xeon).", "Together these used 820 vCPU-hours.", "These runs were for 7 cuts of its faces together."]}}